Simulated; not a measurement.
{"formula": "Cs2Rb3KBr6", "space_group": "C2/m", "property": "band gap", "method": {"name": "HSE06, without phonons or spin–orbit coupling, but for the values that name the coupling", "program": "dft"}, "notes": ["The change that spin–orbit coupling makes to the gap is from HSE06 made self-consistent with it."], "structure": {"cell": {"a": 21.357, "b": 4.888, "c": 9.842, "beta": 103.31}, "sites": [["Cs", "4i", 0.3346, 0, 0.1666], ["Rb", "2a", 0, 0, 0], ["Rb", "4i", 0.3318, 0, 0.6619], ["K", "2c", 0, 0, 0.5], ["Br", "4i", 0.163, 0, 0.0956], ["Br", "4i", 0.1626, 0, 0.5723], ["Br", "4i", 0.4956, 0, 0.7384]], "relaxed_in": "r²SCAN+rVV10", "starting_structure": "a calculated one from the Alexandria database"}, "values": {"band_gap_eV": 5.51, "gap_type": "direct", "valence_top_at": "Γ", "conduction_bottom_at": "Γ", "least_direct_gap_eV": 5.51, "band_gap_with_spin_orbit_eV": 5.34, "least_direct_gap_with_spin_orbit_eV": 5.34}, "ground_state": {"method": "r²SCAN+rVV10", "program": "dft", "energy_above_hull_meV_per_atom": 26, "band_gap_eV": 4.84, "magnetic_order": "none"}, "notes_on_the_results": {"on_the_method": {"known_error": "In our tests on ten ionic halides to which it gave 4 to 6 eV, HSE06 was 1.1 to 2.6 eV narrower than the measured band gap."}}, "run_times": {"this_property": ["HSE06 single point with band energies (12 atoms, 15 k-points, bands at 5 k-points): 8 s on 16 vCPUs (AMD EPYC).", "r²SCAN+SOC single point with band energies (12 atoms, 15 k-points, with a search for the band edges over many further k-points): 19 s on 16 vCPUs (Intel Xeon).", "HSE06+SOC single point (12 atoms, 15 k-points): 66 s on 16 vCPUs (Intel Xeon).", "r²SCAN single point (12 atoms, 25 k-points): 11 s on 4 vCPUs (Intel Xeon).", "r²SCAN single point (12 atoms, 96 k-points): 13 s on 16 vCPUs (Intel Xeon).", "r²SCAN single point with band energies (12 atoms, 25 k-points, bands at 60 k-points): 7 s on 16 vCPUs (AMD EPYC).", "r²SCAN single point with band energies (12 atoms, 25 k-points, bands at 11 k-points): 18 s on 4 vCPUs (Intel Xeon).", "Together these used 32 vCPU-minutes."]}}